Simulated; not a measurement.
{"formula": "Rh2O3", "space_group": "R-3c", "property": "the gap and the moments in a hybrid functional", "method": {"name": "a hybrid functional, starting from the crystal as relaxed in r²SCAN", "program": "dft", "settings": {"hybrid": "B3LYP"}, "run_in": "B3LYP", "as_run": ["The DFT code calculated the crystal as relaxed in r²SCAN, with no atom moved, in B3LYP, which has 20% exact exchange at every range, with parameters fitted to molecules."], "in_general": "Bands and any moments are made self-consistent in the hybrid from the ground state's magnetic order, with atoms held and without spin–orbit coupling. The less a crystal screens, the more exact exchange it needs. In our tests against 125 nonmagnetic solids' measured gaps, HSE06 was mostly nearer where PBE0 gave under 5 eV, which averaged 0.5 too wide. PBE0 was nearer above. Beyond 6.5 eV both fell short. The DFT code gives the levels and the moments, and our own scripts find the band edges among them."}, "notes": ["The DFT code calculated the crystal as relaxed in r²SCAN, with no atom moved, in B3LYP, which has 20% exact exchange at every range, with parameters fitted to molecules."], "structure": {"cell": {"a": 5.139, "c": 13.879}, "sites": [["Rh", "12c", 0, 0, 0.151], ["O", "18e", 0.2998, 0, 0.25]], "relaxed_in": "r²SCAN", "starting_structure": "a calculated one from the Materials Project"}, "values": {"band_gap_by_B3LYP_in_eV": 2.82}, "notes_on_the_results": {"notes": ["Band gap (B3LYP): 2.82 eV, indirect, from Γ to a point near k = (0, 0.43, 0.75). The least direct gap is 2.99 eV, at a point near k = (0, 0.22, 0.27). r²SCAN's own gap is 0.98 eV, from Γ to the zone-boundary point k = (0, 0.5, 1), and its least direct gap is 1.20 eV. Here k is in the reciprocal axes of the conventional cell."]}, "run_times": {"this_calculation": ["B3LYP single point (10 atoms, 196 k-points): 13 s on 16 vCPUs (AMD EPYC).", "B3LYP single point with band energies (10 atoms, 196 k-points, bands at 2 k-points): 24 s on 16 vCPUs (AMD EPYC).", "Together these used 9.9 vCPU-minutes."]}}